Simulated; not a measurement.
{"formula": "Ca4TbO(BO3)3", "space_group": "Cm", "property": "band gap under pressure", "method": {"name": "r²SCAN, from cells of slightly less and more volume with the shape and atoms relaxed, at 0 K", "program": "our DFT code", "known_error": "In our tests of r²SCAN on nine mostly stiff crystals without moments, the gap's dE/d ln V was on average 1.0 eV from the measured one and its dE/dP 7 meV per GPa, though a soft crystal's error per GPa can be many times that; none of those tests used our PAW files with 4f in the core."}, "notes": ["With 4f held in the core, the band edges are those of the other electrons, and the real crystal may have a 4f level between them.", "The remaining notes are on the crystal's structure and ground state.", "Tb is calculated as trivalent, with its 4f electrons held in the core, so their moment and levels are left out. Its PAW file is pslibrary's, regenerated with an added f projector that was set by agreement with VASP.", "Tb's filled 4f level can really lie above the anions' bands, and narrow the gap greatly.", "The gap in r²SCAN is usually too narrow, unless a real 4f level lies inside it."], "structure": {"cell": {"a": 8.064, "b": 15.968, "c": 3.536, "beta": 101.28}, "sites": [["Ca", "4b", 0, 0.1122, 0], ["Ca", "4b", 0.1215, 0.3171, 0.3268], ["Tb", "2a", 0.3605, 0, 0.6739], ["B", "2a", 0.7324, 0, 0.3723], ["B", "4b", 0.309, 0.1938, 0.7545], ["O", "2a", 0.1879, 0, 0.0945], ["O", "2a", 0.5581, 0, 0.2757], ["O", "4b", 0.1508, 0.1722, 0.5574], ["O", "4b", 0.3188, 0.4252, 0.4205], ["O", "4b", 0.3298, 0.2683, 0.9521], ["O", "4b", 0.4458, 0.1414, 0.75]], "relaxed_in": "r²SCAN", "starting_structure": "a calculated one from the Open Quantum Materials Database"}, "values": {"gap_slope_with_pressure_meV_per_GPa": 53.5, "gap_slope_with_log_volume_eV": -5.87, "least_direct_gap_slope_with_log_volume_eV": -5.87, "hydrostatic_bulk_modulus_GPa": 110}, "ground_state": {"method": "r²SCAN", "program": "our DFT code", "energy_above_hull_meV_per_atom": 2, "band_gap_eV": 5.11, "magnetic_order_without_4f_moments": "none"}, "notes_on_the_results": {"notes": ["With 2% less and more volume (steps of 0.02 in ln V), and the shape and atoms relaxed, the pressure changes by +2.29 and −2.09 GPa, which is a bulk modulus of 110 GPa. Each 1% of volume changes a by 0.31%, b by 0.34% and c by 0.37%, and the angles too.", "The r²SCAN gap changes by +117 meV when squeezed and by −118 meV when stretched, so dE/d ln V is −5.87 eV and dE/dP is 53.5 meV per GPa.", "The gap stays direct, so the least direct gap has nearly the same slope."]}, "run_times": {"this_property": ["Our DFT code, r²SCAN relaxation in a fixed cell, 7 runs (18 atoms, 192 k-points): from 21 s (3 steps) to 39 s (5 steps) on 16 vCPUs (AMD EPYC), summing to 3.5 min.", "Our DFT code, r²SCAN single point with band energies, 3 runs (18 atoms, 48 k-points): from 13 s (bands at 51 k-points) to 22 s (bands at 64 k-points) on 16 vCPUs (AMD EPYC), summing to 51 s.", "Together these used 70 vCPU-minutes."]}}